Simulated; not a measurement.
{"material": "amorphous HfMgO₃ on Ge₇Sn", "family": "amorphous insulators on silicon, germanium and other cubic channels", "design": {"channel": "Ge7Sn", "host": "Mg", "guest": "Hf", "share": 0.5, "nitrogen": 0}, "what": "one periodic stack of amorphous HfMgO₃ and Ge₇Sn(001), with two interfaces", "formula": "Hf28Mg28Sn12Ge76O100", "method": "A stack is periodic, with two abrupt interfaces on Ge₇Sn(001), and has no native oxide, interlayer, hydrogen or fixed charge. The insulator has just enough extra anions to take the electrons of the faces' cut bonds. The channel is an unstrained, ordered cell of eight atoms, and not a random alloy. The insulator was melted and quenched between the faces by the learned potential PET-MAD, with every mass set to 25 u, under restraints that keep the channel whole, its back bonds free of anions, the anions apart and the film unpolarised. Then r²SCAN relaxed it for up to about eight steps at one k-point, with the channel's inner planes held, and lined up the two sides by the potentials at their atoms. The insulator's edges are medians over 6 cells of the glass alone, which PET-MAD quenched and r²SCAN relaxed. They are from PBE0 with 1/ε∞ of exact exchange, in one snapshot of PET-MAD's zero-point and 300 K vibrations. The channel's edges are HSE06's at r²SCAN's lattice, with the valence edge raised as spin–orbit coupling raises r²SCAN's. The code is our DFT code, but for the channel's lattice and spin–orbit shift and the glass's ε∞, which are VASP's.", "check_against_measurements": {"summary": "This method failed its check, against internal photoemission from one group on 12 channels and photoemission from seven groups on silicon. Between channels, a change in the insulator's conduction edge over the channel's valence edge was 0.68 eV off (root mean square), where 0.5 was allowed and predicting no change gives 0.70. A change of insulator was 0.69 eV off for electrons, against 0.64, and 0.87 for holes, against 0.92. Without silica, both were about twice as far off as predicting no change. Against internal photoemission, the conduction edges of insulators other than silica lay 0.5 eV too low on silicon, on average, and 0.5 eV too high on germanium. Barriers for holes were 0.7 eV too high on average, and Al₂O₃'s and HfO₂'s on silicon 0.9 to 2.3 eV too high. Nine of the alloy channels weren't compared, SiGe among them. The channel's gap, which the barrier for electrons subtracts, is unchecked, as are the density, the permittivity and the bonds.", "properties": {}}, "caveats": ["The potential feels no long-range field, and it sets where the ions near the interface end up, and so the interface's dipole. Melting eight pairs again in r²SCAN moved their mean barriers by up to 0.7 eV, and the standard errors leave that out.", "A stack has a gap if r²SCAN gives it over 0.3 eV at its one k-point. The others are averaged in, and the mean is unsound if they are the majority.", "By our own rule, a cell is partly crystallised if its cations' strongest Bragg peak is over half a perfect crystal's. Glassy ones have 0.15 to 0.4 of it, and some lie between.", "The hybrid's gaps of these glasses can miss those of real films by about 2 eV either way. Silica's is 9.9 eV against a measured 8.9 (Afanas'ev and Stesmans, 2000)."], "caution": "Some of these results are doubtful; see the notes after them.", "this_stack": {"electron_barrier_ev": 3.693, "hole_barrier_ev": 2.455, "r2scan_gap_at_one_k_point_ev": 0.101}, "mean_of_all_stacks": {"electron_barrier_ev": 3.295, "hole_barrier_ev": 2.852, "percent_with_a_gap": 80.0}, "partly_crystallised": false, "strongest_bragg_peak_of_the_cations": 0.217, "mean_atom_of_the_channel_faces": {"bonds_to_insulator_anions": 1.938, "bonds_to_insulator_cations": 0.062, "bonds_along_the_face": 0.0, "share_with_under_four_bonds": 0.062}, "largest_force_left_ev_angstrom": 0.133, "quench_ps": 14.7, "structure_from_learned_potential": {"lattice_angstrom": [[11.592, 0.0, 0.0], [0.0, 11.592, 0.0], [0.0, 0.0, 31.559]], "sites_fractional": [["Ge", 0.0159, 0.0185, 0.4555], ["Ge", 0.2188, 0.2351, 0.4618], ["Ge", 0.0286, 0.496, 0.464], ["Ge", 0.202, 0.7345, 0.4673], ["Ge", 0.5184, 0.0057, 0.4629], ["Ge", 0.6959, 0.2341, 0.4695], ["Ge", 0.5249, 0.5281, 0.4679], ["Ge", 0.7299, 0.7441, 0.4622], ["Ge", 0.1291, 0.3739, 0.4122], ["Sn", 0.3706, 0.1211, 0.4172], ["Ge", 0.1193, 0.8722, 0.4134], ["Sn", 0.3698, 0.6355, 0.4214], ["Ge", 0.6148, 0.3781, 0.4182], ["Sn", 0.8583, 0.1405, 0.4186], ["Ge", 0.6255, 0.8776, 0.4141], ["Sn", 0.8741, 0.6127, 0.42], ["Ge", 0.9991, 0.2546, 0.3682], ["Ge", 0.2456, 0.9923, 0.3679], ["Ge", 0.9963, 0.7473, 0.369], ["Ge", 0.2528, 0.5003, 0.369], ["Ge", 0.4982, 0.2542, 0.3694], ["Ge", 0.7487, 0.9991, 0.3683], ["Ge", 0.5004, 0.7543, 0.3692], ["Ge", 0.7435, 0.4917, 0.3696], ["Ge", 0.125, 0.125, 0.3229], ["Ge", 0.375, 0.375, 0.3229], ["Ge", 0.125, 0.625, 0.3229], ["Ge", 0.375, 0.875, 0.3229], ["Ge", 0.625, 0.125, 0.3229], ["Ge", 0.875, 0.375, 0.3229], ["Ge", 0.625, 0.625, 0.3229], ["Ge", 0.875, 0.875, 0.3229], ["Ge", 0.0041, 0.9959, 0.2785], ["Ge", 0.2459, 0.2541, 0.2785], ["Ge", 0.0041, 0.4959, 0.2785], ["Ge", 0.2459, 0.7541, 0.2785], ["Ge", 0.5041, 0.9959, 0.2785], ["Ge", 0.7459, 0.2541, 0.2785], ["Ge", 0.5041, 0.4959, 0.2785], ["Ge", 0.7459, 0.7541, 0.2785], ["Ge", 0.125, 0.375, 0.2311], ["Sn", 0.375, 0.125, 0.2311], ["Ge", 0.125, 0.875, 0.2311], ["Sn", 0.375, 0.625, 0.2311], ["Ge", 0.625, 0.375, 0.2311], ["Sn", 0.875, 0.125, 0.2311], ["Ge", 0.625, 0.875, 0.2311], ["Sn", 0.875, 0.625, 0.2311], ["Ge", 0.0041, 0.2541, 0.1837], ["Ge", 0.2459, 0.9959, 0.1837], ["Ge", 0.0041, 0.7541, 0.1837], ["Ge", 0.2459, 0.4959, 0.1837], ["Ge", 0.5041, 0.2541, 0.1837], ["Ge", 0.7459, 0.9959, 0.1837], ["Ge", 0.5041, 0.7541, 0.1837], ["Ge", 0.7459, 0.4959, 0.1837], ["Ge", 0.125, 0.125, 0.1393], ["Ge", 0.375, 0.375, 0.1393], ["Ge", 0.125, 0.625, 0.1393], ["Ge", 0.375, 0.875, 0.1393], ["Ge", 0.625, 0.125, 0.1393], ["Ge", 0.875, 0.375, 0.1393], ["Ge", 0.625, 0.625, 0.1393], ["Ge", 0.875, 0.875, 0.1393], ["Ge", 0.0061, 0.9971, 0.0931], ["Ge", 0.2451, 0.2582, 0.095], ["Ge", 0.9994, 0.4984, 0.0945], ["Ge", 0.2534, 0.7498, 0.0943], ["Ge", 0.4947, 0.0014, 0.0934], ["Ge", 0.7542, 0.2511, 0.0959], ["Ge", 0.5011, 0.4977, 0.0928], ["Ge", 0.7487, 0.7518, 0.0956], ["Ge", 0.1139, 0.3685, 0.0493], ["Sn", 0.3688, 0.1362, 0.0417], ["Ge", 0.1357, 0.8736, 0.0481], ["Sn", 0.3803, 0.6304, 0.0411], ["Ge", 0.6344, 0.3741, 0.051], ["Sn", 0.908, 0.155, 0.0454], ["Ge", 0.6252, 0.8748, 0.0527], ["Sn", 0.8751, 0.6285, 0.0442], ["Ge", 0.0976, 0.1954, 0.9947], ["Ge", 0.2687, 0.9732, 0.9962], ["Ge", 0.0338, 0.7369, 0.0006], ["Ge", 0.2175, 0.5089, 0.0039], ["Ge", 0.5419, 0.2386, 0.0011], ["Ge", 0.7481, 0.0188, 0.018], ["Ge", 0.543, 0.7399, 0.9979], ["Ge", 0.7298, 0.5055, 0.9994], ["O", 0.9837, 0.9657, 0.505], ["O", 0.6406, 0.4633, 0.7054], ["O", 0.5121, 0.3095, 0.8426], ["O", 0.8792, 0.1335, 0.8471], ["Mg", 0.0941, 0.0788, 0.5424], ["Hf", 0.6915, 0.6832, 0.5551], ["O", 0.6031, 0.6648, 0.6668], ["O", 0.0142, 0.0235, 0.7517], ["O", 0.1186, 0.2481, 0.7161], ["O", 0.2048, 0.8742, 0.6036], ["O", 0.465, 0.4712, 0.5138], ["O", 0.2293, 0.5463, 0.5553], ["Mg", 0.8606, 0.8588, 0.925], ["Mg", 0.6515, 0.15, 0.7676], ["O", 0.5359, 0.3039, 0.9497], ["Mg", 0.4502, 0.3827, 0.7416], ["Hf", 0.2519, 0.8093, 0.8011], ["O", 0.7934, 0.7021, 0.9127], ["O", 0.659, 0.8439, 0.825], ["O", 0.824, 0.553, 0.5467], ["O", 0.7474, 0.0029, 0.5767], ["O", 0.6268, 0.6416, 0.4889], ["Mg", 0.3964, 0.3882, 0.9301], ["O", 0.1278, 0.1052, 0.8466], ["Mg", 0.6577, 0.249, 0.5779], ["O", 0.258, 0.2954, 0.5106], ["O", 0.4118, 0.0728, 0.6836], ["O", 0.7605, 0.4465, 0.9495], ["O", 0.3783, 0.7085, 0.5756], ["Mg", 0.7418, 0.0289, 0.6939], ["O", 0.988, 0.4958, 0.9062], ["O", 0.3866, 0.0701, 0.8389], ["O", 0.4267, 0.9253, 0.601], ["O", 0.27, 0.0587, 0.5465], ["O", 0.7968, 0.7231, 0.6057], ["Hf", 0.066, 0.9627, 0.6376], ["Hf", 0.7646, 0.3505, 0.7287], ["O", 0.3734, 0.3172, 0.6833], ["O", 0.6344, 0.5901, 0.8628], ["O", 0.1862, 0.068, 0.6562], ["O", 0.172, 0.4006, 0.8635], ["O", 0.9356, 0.9078, 0.8665], ["Hf", 0.3974, 0.5153, 0.5705], ["Hf", 0.476, 0.9205, 0.7175], ["Mg", 0.0693, 0.5342, 0.8494], ["O", 0.7105, 0.9149, 0.8985], ["O", 0.607, 0.1154, 0.4865], ["Hf", 0.3975, 0.8582, 0.9205], ["O", 0.399, 0.4849, 0.8791], ["O", 0.2229, 0.7949, 0.5184], ["O", 0.5479, 0.7781, 0.9426], ["O", 0.8189, 0.9776, 0.7923], ["O", 0.2536, 0.429, 0.9585], ["Mg", 0.8608, 0.376, 0.5414], ["O", 0.5531, 0.7812, 0.7424], ["O", 0.9629, 0.2671, 0.7747], ["O", 0.0967, 0.8786, 0.8065], ["O", 0.3194, 0.6509, 0.8122], ["O", 0.7878, 0.1685, 0.7265], ["Hf", 0.9147, 0.5933, 0.5962], ["Mg", 0.8621, 0.1055, 0.6053], ["O", 0.8796, 0.4731, 0.7455], ["O", 0.0172, 0.4489, 0.5974], ["Hf", 0.0406, 0.3991, 0.7395], ["O", 0.6534, 0.107, 0.6489], ["Mg", 0.7236, 0.7853, 0.6576], ["O", 0.3184, 0.3615, 0.5857], ["O", 0.6194, 0.9948, 0.7408], ["O", 0.439, 0.5496, 0.6328], ["Mg", 0.2553, 0.1936, 0.6885], ["Hf", 0.3363, 0.9061, 0.5474], ["O", 0.9009, 0.7721, 0.7736], ["Mg", 0.856, 0.2862, 0.8239], ["O", 0.5332, 0.5134, 0.7874], ["O", 0.7704, 0.3851, 0.867], ["O", 0.5818, 0.8908, 0.6596], ["O", 0.5964, 0.8015, 0.5856], ["O", 0.3191, 0.3943, 0.7823], ["O", 0.0625, 0.837, 0.6798], ["O", 0.9837, 0.9984, 0.5841], ["O", 0.801, 0.8694, 0.7039], ["Mg", 0.4948, 0.9314, 0.8207], ["O", 0.7196, 0.3019, 0.5181], ["Mg", 0.1125, 0.3906, 0.9209], ["Hf", 0.4731, 0.7477, 0.6293], ["Hf", 0.3276, 0.3662, 0.8444], ["O", 0.6367, 0.1157, 0.9919], ["O", 0.1709, 0.4848, 0.7093], ["Hf", 0.7535, 0.0155, 0.8496], ["O", 0.4711, 0.788, 0.8659], ["O", 0.917, 0.324, 0.6911], ["O", 0.3937, 0.8869, 0.9871], ["Hf", 0.2601, 0.0779, 0.8809], ["Mg", 0.6337, 0.4266, 0.8277], ["O", 0.2294, 0.9826, 0.9398], ["O", 0.0233, 0.7139, 0.5792], ["O", 0.4627, 0.925, 0.5054], ["O", 0.7722, 0.7996, 0.5127], ["Mg", 0.2053, 0.7478, 0.6867], ["O", 0.1119, 0.1294, 0.4779], ["Mg", 0.4625, 0.6062, 0.8418], ["O", 0.6041, 0.0765, 0.8233], ["O", 0.5904, 0.3367, 0.6283], ["O", 0.074, 0.2421, 0.9442], ["O", 0.0128, 0.8077, 0.9507], ["Mg", 0.9689, 0.8675, 0.7295], ["O", 0.3774, 0.906, 0.7735], ["O", 0.6735, 0.1489, 0.8981], ["Mg", 0.9718, 0.7671, 0.8301], ["O", 0.5117, 0.1466, 0.5835], ["O", 0.7184, 0.3152, 0.7876], ["Mg", 0.3563, 0.2058, 0.5582], ["Hf", 0.1425, 0.8067, 0.9047], ["Hf", 0.6296, 0.5016, 0.6395], ["O", 0.2648, 0.8955, 0.8685], ["O", 0.0127, 0.4083, 0.5102], ["Mg", 0.3077, 0.4912, 0.669], ["Hf", 0.5936, 0.9951, 0.6034], ["Hf", 0.5685, 0.608, 0.736], ["O", 0.4726, 0.0193, 0.9145], ["O", 0.9023, 0.6016, 0.8374], ["Hf", 0.9676, 0.1595, 0.7185], ["O", 0.2175, 0.6351, 0.6414], ["O", 0.3419, 0.2358, 0.8932], ["Hf", 0.832, 0.5392, 0.8915], ["Hf", 0.9987, 0.0242, 0.8168], ["O", 0.7176, 0.6568, 0.7615], ["O", 0.0944, 0.507, 0.7868], ["O", 0.0917, 0.226, 0.5731], ["O", 0.1133, 0.6115, 0.9856], ["Mg", 0.639, 0.0196, 0.9387], ["O", 0.827, 0.2657, 0.5911], ["O", 0.8033, 0.4977, 0.6363], ["Hf", 0.7305, 0.8344, 0.7643], ["O", 0.3648, 0.824, 0.6757], ["O", 0.1063, 0.6208, 0.4809], ["O", 0.569, 0.2539, 0.7256], ["Hf", 0.1906, 0.6985, 0.585], ["O", 0.1091, 0.6998, 0.86], ["Hf", 0.6436, 0.7531, 0.8823], ["Hf", 0.5116, 0.16, 0.8708], ["Hf", 0.5159, 0.217, 0.668], ["Mg", 0.8683, 0.6085, 0.7777], ["Mg", 0.7011, 0.3101, 0.9177], ["Mg", 0.317, 0.9706, 0.6434], ["Mg", 0.9078, 0.3579, 0.6324], ["Hf", 0.1467, 0.3751, 0.5581], ["O", 0.3971, 0.5494, 0.7211], ["O", 0.928, 0.0651, 0.6638], ["O", 0.615, 0.6038, 0.991], ["O", 0.593, 0.5573, 0.5783], ["O", 0.2059, 0.7249, 0.7476], ["O", 0.7843, 0.9498, 0.9712], ["Hf", 0.2529, 0.5548, 0.7616], ["O", 0.2716, 0.7413, 0.9326], ["Mg", 0.8719, 0.9122, 0.5464]]}, "structure_after_r2scan": {"lattice_angstrom": [[11.592, 0.0, 0.0], [0.0, 11.592, 0.0], [0.0, 0.0, 31.559]], "sites_fractional": [["Ge", 0.0161, 0.0159, 0.4553], ["Ge", 0.2159, 0.2353, 0.4605], ["Ge", 0.0284, 0.4972, 0.4622], ["Ge", 0.2033, 0.7366, 0.4658], ["Ge", 0.5189, 0.0052, 0.4621], ["Ge", 0.699, 0.2363, 0.4679], ["Ge", 0.5249, 0.5267, 0.4673], ["Ge", 0.7279, 0.7438, 0.4616], ["Ge", 0.1283, 0.3744, 0.4107], ["Sn", 0.3705, 0.1223, 0.4172], ["Ge", 0.1202, 0.873, 0.412], ["Sn", 0.3705, 0.6344, 0.4206], ["Ge", 0.6153, 0.3789, 0.4169], ["Sn", 0.8605, 0.1389, 0.4177], ["Ge", 0.625, 0.8775, 0.4132], ["Sn", 0.8727, 0.6147, 0.4193], ["Ge", 0.9996, 0.2548, 0.3677], ["Ge", 0.2465, 0.9932, 0.3675], ["Ge", 0.9973, 0.7481, 0.3686], ["Ge", 0.2526, 0.4999, 0.3685], ["Ge", 0.4986, 0.2542, 0.369], ["Ge", 0.7482, 0.9987, 0.3679], ["Ge", 0.5004, 0.7543, 0.3686], ["Ge", 0.7437, 0.4919, 0.3689], ["Ge", 0.125, 0.125, 0.3229], ["Ge", 0.375, 0.375, 0.3229], ["Ge", 0.125, 0.625, 0.3229], ["Ge", 0.375, 0.875, 0.3229], ["Ge", 0.625, 0.125, 0.3229], ["Ge", 0.875, 0.375, 0.3229], ["Ge", 0.625, 0.625, 0.3229], ["Ge", 0.875, 0.875, 0.3229], ["Ge", 0.0041, 0.9959, 0.2785], ["Ge", 0.2459, 0.2541, 0.2785], ["Ge", 0.0041, 0.4959, 0.2785], ["Ge", 0.2459, 0.7541, 0.2785], ["Ge", 0.5041, 0.9959, 0.2785], ["Ge", 0.7459, 0.2541, 0.2785], ["Ge", 0.5041, 0.4959, 0.2785], ["Ge", 0.7459, 0.7541, 0.2785], ["Ge", 0.125, 0.375, 0.2311], ["Sn", 0.375, 0.125, 0.2311], ["Ge", 0.125, 0.875, 0.2311], ["Sn", 0.375, 0.625, 0.2311], ["Ge", 0.625, 0.375, 0.2311], ["Sn", 0.875, 0.125, 0.2311], ["Ge", 0.625, 0.875, 0.2311], ["Sn", 0.875, 0.625, 0.2311], ["Ge", 0.0041, 0.2541, 0.1837], ["Ge", 0.2459, 0.9959, 0.1837], ["Ge", 0.0041, 0.7541, 0.1837], ["Ge", 0.2459, 0.4959, 0.1837], ["Ge", 0.5041, 0.2541, 0.1837], ["Ge", 0.7459, 0.9959, 0.1837], ["Ge", 0.5041, 0.7541, 0.1837], ["Ge", 0.7459, 0.4959, 0.1837], ["Ge", 0.125, 0.125, 0.1393], ["Ge", 0.375, 0.375, 0.1393], ["Ge", 0.125, 0.625, 0.1393], ["Ge", 0.375, 0.875, 0.1393], ["Ge", 0.625, 0.125, 0.1393], ["Ge", 0.875, 0.375, 0.1393], ["Ge", 0.625, 0.625, 0.1393], ["Ge", 0.875, 0.875, 0.1393], ["Ge", 0.0048, 0.999, 0.093], ["Ge", 0.2445, 0.2573, 0.0942], ["Ge", 0.0004, 0.4969, 0.0944], ["Ge", 0.2537, 0.7487, 0.0943], ["Ge", 0.4971, 0.9989, 0.0936], ["Ge", 0.7564, 0.2483, 0.0962], ["Ge", 0.502, 0.4958, 0.0935], ["Ge", 0.749, 0.7512, 0.0956], ["Ge", 0.1061, 0.3609, 0.0488], ["Sn", 0.3707, 0.1324, 0.0414], ["Ge", 0.1351, 0.8731, 0.0481], ["Sn", 0.3796, 0.6257, 0.0408], ["Ge", 0.6353, 0.3715, 0.0518], ["Sn", 0.9129, 0.1615, 0.0437], ["Ge", 0.6278, 0.8748, 0.0518], ["Sn", 0.8735, 0.6257, 0.0436], ["Ge", 0.1065, 0.1872, 0.9916], ["Ge", 0.2757, 0.9652, 0.9975], ["Ge", 0.0346, 0.7335, 0.0015], ["Ge", 0.2152, 0.5028, 0.0048], ["Ge", 0.544, 0.2358, 0.0018], ["Ge", 0.7529, 0.019, 0.0183], ["Ge", 0.5415, 0.7367, 0.9986], ["Ge", 0.7273, 0.5023, 0.9999], ["O", 0.9838, 0.9633, 0.5046], ["O", 0.6419, 0.4594, 0.7043], ["O", 0.511, 0.3003, 0.84], ["O", 0.8809, 0.129, 0.8461], ["Mg", 0.0942, 0.0782, 0.5423], ["Hf", 0.6874, 0.6831, 0.5547], ["O", 0.6016, 0.6614, 0.6658], ["O", 0.0153, 0.021, 0.7515], ["O", 0.1187, 0.2461, 0.716], ["O", 0.2047, 0.8754, 0.601], ["O", 0.4622, 0.4714, 0.5124], ["O", 0.2269, 0.5482, 0.5531], ["Mg", 0.8607, 0.8543, 0.9256], ["Mg", 0.6539, 0.1459, 0.7683], ["O", 0.537, 0.3016, 0.9505], ["Mg", 0.4538, 0.3813, 0.7446], ["Hf", 0.2537, 0.8053, 0.8014], ["O", 0.7958, 0.6968, 0.913], ["O", 0.6626, 0.8365, 0.825], ["O", 0.8234, 0.5551, 0.5449], ["O", 0.7486, 0.9998, 0.5761], ["O", 0.6247, 0.641, 0.4868], ["Mg", 0.3958, 0.3833, 0.9309], ["O", 0.13, 0.0963, 0.8464], ["Mg", 0.6564, 0.2488, 0.5774], ["O", 0.2565, 0.2976, 0.5083], ["O", 0.4106, 0.0709, 0.6837], ["O", 0.7613, 0.4411, 0.9505], ["O", 0.3757, 0.7081, 0.5751], ["Mg", 0.7411, 0.0271, 0.6935], ["O", 0.9867, 0.4864, 0.9059], ["O", 0.3863, 0.0601, 0.8398], ["O", 0.4255, 0.9278, 0.6005], ["O", 0.2697, 0.0603, 0.5441], ["O", 0.7935, 0.7253, 0.6044], ["Hf", 0.0649, 0.9613, 0.6374], ["Hf", 0.7687, 0.3482, 0.7289], ["O", 0.3721, 0.3142, 0.6823], ["O", 0.6357, 0.5846, 0.8631], ["O", 0.1852, 0.067, 0.6552], ["O", 0.1741, 0.3963, 0.8632], ["O", 0.9264, 0.9036, 0.8648], ["Hf", 0.3956, 0.518, 0.5699], ["Hf", 0.4764, 0.9173, 0.7176], ["Mg", 0.0685, 0.5269, 0.8492], ["O", 0.7093, 0.9096, 0.8992], ["O", 0.6104, 0.1166, 0.4824], ["Hf", 0.4009, 0.8527, 0.9206], ["O", 0.4028, 0.4772, 0.8788], ["O", 0.2237, 0.7968, 0.5163], ["O", 0.5502, 0.7728, 0.9429], ["O", 0.8171, 0.9759, 0.791], ["O", 0.2519, 0.4246, 0.9589], ["Mg", 0.864, 0.3767, 0.5415], ["O", 0.5553, 0.778, 0.7406], ["O", 0.955, 0.27, 0.7724], ["O", 0.0971, 0.8715, 0.8073], ["O", 0.3203, 0.6474, 0.8123], ["O", 0.7869, 0.1671, 0.7252], ["Hf", 0.9114, 0.595, 0.5948], ["Mg", 0.8618, 0.1045, 0.6049], ["O", 0.8824, 0.4764, 0.7409], ["O", 0.0114, 0.4483, 0.594], ["Hf", 0.0415, 0.3991, 0.7378], ["O", 0.649, 0.1046, 0.6482], ["Mg", 0.7225, 0.7822, 0.6585], ["O", 0.3166, 0.3618, 0.5834], ["O", 0.6183, 0.9935, 0.7396], ["O", 0.4376, 0.5461, 0.6319], ["Mg", 0.255, 0.1904, 0.6891], ["Hf", 0.3351, 0.9077, 0.5474], ["O", 0.902, 0.7685, 0.7737], ["Mg", 0.8555, 0.2825, 0.8245], ["O", 0.5347, 0.5097, 0.7872], ["O", 0.768, 0.3792, 0.8679], ["O", 0.5808, 0.8866, 0.6582], ["O", 0.5909, 0.8014, 0.5831], ["O", 0.319, 0.3919, 0.7827], ["O", 0.0638, 0.8344, 0.6789], ["O", 0.9844, 0.9978, 0.5835], ["O", 0.8012, 0.8669, 0.7036], ["Mg", 0.497, 0.9247, 0.821], ["O", 0.723, 0.3035, 0.5162], ["Mg", 0.1133, 0.3842, 0.9202], ["Hf", 0.4724, 0.7475, 0.6291], ["Hf", 0.3294, 0.3595, 0.8446], ["O", 0.6403, 0.1157, 0.9919], ["O", 0.1718, 0.4862, 0.7083], ["Hf", 0.7573, 0.0089, 0.85], ["O", 0.4733, 0.7843, 0.8656], ["O", 0.9184, 0.3198, 0.689], ["O", 0.3977, 0.8767, 0.9881], ["Hf", 0.2601, 0.071, 0.882], ["Mg", 0.6327, 0.4214, 0.8283], ["O", 0.2333, 0.9742, 0.9415], ["O", 0.0204, 0.7164, 0.5779], ["O", 0.4629, 0.9266, 0.5046], ["O", 0.7698, 0.7989, 0.5115], ["Mg", 0.2048, 0.7425, 0.6869], ["O", 0.1103, 0.129, 0.4759], ["Mg", 0.4636, 0.6017, 0.8422], ["O", 0.6052, 0.0682, 0.8234], ["O", 0.5874, 0.3326, 0.6283], ["O", 0.0806, 0.2307, 0.941], ["O", 0.0147, 0.8033, 0.9512], ["Mg", 0.9699, 0.864, 0.7292], ["O", 0.3799, 0.9002, 0.7734], ["O", 0.6734, 0.1441, 0.898], ["Mg", 0.9715, 0.7605, 0.831], ["O", 0.5151, 0.1435, 0.578], ["O", 0.7204, 0.3153, 0.7875], ["Mg", 0.3583, 0.2055, 0.557], ["Hf", 0.1474, 0.7944, 0.9065], ["Hf", 0.6266, 0.4976, 0.6392], ["O", 0.2637, 0.8876, 0.8699], ["O", 0.0138, 0.4092, 0.5076], ["Mg", 0.3099, 0.4864, 0.6695], ["Hf", 0.5933, 0.9947, 0.602], ["Hf", 0.5703, 0.6046, 0.7357], ["O", 0.4729, 0.0144, 0.9155], ["O", 0.9014, 0.5931, 0.837], ["Hf", 0.9676, 0.158, 0.7185], ["O", 0.2161, 0.6338, 0.64], ["O", 0.3435, 0.2292, 0.8932], ["Hf", 0.8314, 0.533, 0.8917], ["Hf", 0.9997, 0.0168, 0.8165], ["O", 0.7191, 0.6526, 0.7603], ["O", 0.0952, 0.503, 0.7862], ["O", 0.0881, 0.2281, 0.57], ["O", 0.114, 0.6087, 0.9861], ["Mg", 0.6402, 0.0162, 0.9392], ["O", 0.825, 0.2641, 0.59], ["O", 0.7999, 0.4973, 0.6337], ["Hf", 0.7318, 0.8311, 0.7643], ["O", 0.3632, 0.8221, 0.6749], ["O", 0.1048, 0.6242, 0.4766], ["O", 0.5666, 0.2513, 0.7275], ["Hf", 0.1883, 0.6989, 0.5845], ["O", 0.1079, 0.6918, 0.8614], ["Hf", 0.6461, 0.7477, 0.8827], ["Hf", 0.5123, 0.1528, 0.8702], ["Hf", 0.5148, 0.2155, 0.6704], ["Mg", 0.8687, 0.6042, 0.7772], ["Mg", 0.701, 0.304, 0.9189], ["Mg", 0.3163, 0.9687, 0.6437], ["Mg", 0.905, 0.3579, 0.6311], ["Hf", 0.1467, 0.3766, 0.5568], ["O", 0.3979, 0.5461, 0.7212], ["O", 0.928, 0.0616, 0.6634], ["O", 0.6134, 0.5999, 0.9907], ["O", 0.5904, 0.5559, 0.5771], ["O", 0.2071, 0.7225, 0.7478], ["O", 0.7877, 0.95, 0.9712], ["Hf", 0.2536, 0.552, 0.7619], ["O", 0.2786, 0.7313, 0.9331], ["Mg", 0.8737, 0.9068, 0.5473]]}, "definitions": "The barrier for holes is the channel's valence edge less the insulator's, and that for electrons is the insulator's conduction edge less the channel's. By our own rule, the glass's valence edge passes over one filled level for every 20 anions, which in oxides usually puts it 0.2 to 0.7 eV under the highest, and with nitrogen can put it further. Its conduction edge passes over up to as many empty levels that are spread over fewer than ten atoms.", "notes_on_the_results": {"caveats": ["The channel has next to no gap in this calculation, and any that the real one has would lower the barrier for electrons."]}, "run_times": ["r²SCAN and HSE06 on the channel's crystal in our DFT code (8 atoms): 55 s on 16 vCPUs (Intel Xeon).", "melt, quench and vibrations of the glass with PET-MAD, 6 runs (110 atoms): 1,648 to 2,528 s each on 4 vCPUs (AMD EPYC).", "r²SCAN relaxation of the glass in our DFT code, 6 runs (110 atoms): 123 to 495 s each on 16 vCPUs (AMD EPYC, Intel Xeon).", "levels of the glass in our DFT code, once with HSE06 and twice with dielectric-dependent PBE0, 6 runs (110 atoms): 381 to 506 s each on 16 vCPUs (AMD EPYC).", "melt and quench of the insulator on the channel with PET-MAD, 10 runs (244 atoms): 946 to 1,905 s each on 16 vCPUs (AMD EPYC, Intel Xeon).", "r²SCAN relaxation of the stack in our DFT code, 10 runs (244 atoms): 389 to 676 s each on 16 vCPUs (AMD EPYC, Intel Xeon)."]}